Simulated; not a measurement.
{"formula": "Cr3S4", "space_group": "P6_3/m", "property": "plasma frequency and Fermi velocity", "method": {"name": "r²SCAN", "program": "The DFT code and BoltzTraP2 26.3.1", "known_error": "In our tests on 28 metals, its plasma frequencies missed the measured ones by 13% in the median and were mostly too high, most of all in the magnets Fe and FeSn, at 1.7 and 2.6 times the measured."}, "notes": ["BoltzTraP2 interpolated the bands from 590 irreducible k-points. The sums over the Fermi surface are at 300 K, without spin–orbit coupling, averaged over magnetic domains. The plasma frequency is Drude's, unscreened. All electrons are taken to have one mean free path λ, which isn't calculated. Correlations that make electrons heavier are left out.", "These are the figures of the magnetic order that is given, and can change much with that order.", "The remaining notes are on the crystal's structure and ground state.", "A non-collinear magnetic order, of which none was calculated, may be lower.", "Without a U, r²SCAN can turn an insulating sulfide or selenide with moments into a metal, as r²SCAN did GaV₄S₈ in our tests, though most such metals had no gap in HSE06 either.", "r²SCAN can give a metal moments that are too large, or that the real one lacks, and can choose the wrong order.", "r²SCAN's large moments on Cr made several metals' volumes over 5% too large in our tests."], "caution": "The crystal's structure or ground state is in some doubt; see the notes after the results.", "values": {"plasma_frequency_eV": 1.58, "rms_fermi_velocity_1e5_m_per_s": 1.96, "resistivity_times_mean_free_path_1e-16_ohm_m2": 42.8, "lowest_plasma_frequency_eV": 1.28, "highest_plasma_frequency_eV": 2.05, "resistivity_times_mean_free_path_along_best_axis_1e-16_ohm_m2": 28.3, "resistivity_times_mean_free_path_along_worst_axis_1e-16_ohm_m2": 57.4}, "structure": {"cell": {"a": 9.25, "c": 3.487}, "sites": [["Cr", "6h", 0.4825, 0.1323, 0.25], ["S", "2c", "1/3", "2/3", 0.25], ["S", "6h", 0.3555, 0.3131, 0.25]], "relaxed_in": "r²SCAN", "starting_structure": "a guess, made by putting other elements into another crystal's structure, and relaxing or resizing it with learned potentials"}, "ground_state": {"method": "r²SCAN", "program": "dft", "energy_above_hull_meV_per_atom": 60, "magnetic_order": "antiferromagnetic"}, "notes_on_the_results": {"notes": ["The plasma frequency is 1.28 eV in the ab plane and 2.05 along c, with a root mean square of 1.58. On their own k-mesh, these sums have 0.46 states per eV and atom at the Fermi level.", "The resistivity times λ is 57.4 × 10⁻¹⁶ Ω m² in the ab plane and 28.3 along c, with a harmonic mean of 42.8.", "The remaining notes are on the crystal's structure and ground state.", "The crystal lies 60 meV per atom above another structure of this formula, one from the Materials Project in space group C2/m.", "In its magnetic order, a distortion strains the crystal by up to 0.6% and shifts atoms by up to 0.03 Å, which is averaged out in the structure that is given."]}, "run_times": {"this_property": ["r²SCAN single point with band energies, 5 runs (14 atoms, 504 k-points, spin-polarised): from 52 s (bands at 224 k-points) to 99 s (bands at 320 k-points) on 16 vCPUs (AMD EPYC), summing to 6.4 min.", "BoltzTraP2, band interpolation and Boltzmann transport, 3 runs (14 atoms): from 3 s (6 bands, 80 irreducible k-points) to 4 s (8 bands, 590 irreducible k-points) on 4 vCPUs (AMD EPYC), summing to 10 s.", "Together these used 1.7 vCPU-hours."]}}